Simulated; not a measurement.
{"formula": "Ti2RhPd", "space_group": "P4/mmm", "property": "a calculation that gave no result", "of": {"calculation": "magnetocrystalline anisotropy", "settings": {"functional": "r2SCAN", "self-consistent": false}}, "method": {"name": "magnetocrystalline anisotropy, for the crystal as relaxed in r²SCAN", "program": "dft"}, "notes": ["The remaining notes are on the crystal's structure and ground state.", "r²SCAN can give a metal moments that are too large, or that the real one lacks, and can choose the wrong order."], "structure": {"cell": {"a": 4.075, "c": 3.63}, "sites": [["Ti", "2e", 0, 0.5, 0.5], ["Rh", "1a", 0, 0, 0], ["Pd", "1c", 0.5, 0.5, 0]], "relaxed_in": "r²SCAN", "starting_structure": "a calculated one from the Alexandria database"}, "ground_state": {"method": "r²SCAN", "program": "dft", "energy_above_hull_meV_per_atom": 50, "magnetic_order": "antiferromagnetic"}, "notes_on_the_results": {"notes": ["The anisotropy is not settled, since the spins' response to spin–orbit coupling could not be solved."]}, "run_times": {"this_calculation": ["r²SCAN single point with force-theorem magnetic anisotropy, stopped by an error (8 atoms, 405 k-points, spin-polarised): 33 s on 16 vCPUs (Intel Xeon)."]}}